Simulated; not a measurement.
{"material": "amorphous Ti₅₀Cu₂₉B₂₁", "nominal_atomic_percent": {"B": 21.0, "Cu": 29.0, "Ti": 50.0}, "how_its_cells_were_made": "The learned potential PET-MAD-S 1.6 cooled 6 melts of about 100 atoms (starting temperature 2900 to 3000 K) at 79 to 82 K/ps, with its pressure corrected to DFT's, to 45% of their starting temperature, and then to 300 K in a few ps. VASP, in r²SCAN at one k-point, without spin, then relaxed each glass's atoms and volume at 0 K. So fast a quench leaves more disorder than a real glass has, and the composition may really crystallise or unmix.", "cell": "Number 4 of 6. One cell's values scatter about the glass's.", "atoms_in_the_cell": {"B": 21, "Cu": 29, "Ti": 50}, "structure": {"method": "A learned potential's quench, relaxed in r²SCAN by VASP.", "cubic_cell_side_angstrom": 10.94, "positions_angstrom": {"B": [[4.91, 0.12, 10.22], [8.52, 4.63, 10.34], [9.31, 10.5, 0.18], [1.49, 0.72, 9.93], [6.71, 4.68, 7.73], [8.76, 8.16, 4.39], [6.03, 5.06, 1.43], [6.23, 9.85, 5.81], [1.22, 5.15, 9.88], [4.28, 4.7, 0.64], [5.74, 0.85, 0.55], [6.58, 3.26, 6.81], [3.64, 3.19, 1.11], [3.92, 6.78, 2.94], [5.36, 3.52, 1.27], [6.67, 9.84, 7.61], [5.29, 10.36, 8.71], [3.84, 0.85, 6.16], [8.87, 1.23, 0.2], [4.73, 8.28, 3.03], [10.71, 10.68, 4.71]], "Cu": [[3.45, 5.2, 9.79], [0.18, 3.7, 1.99], [0.45, 3.57, 6.15], [3.53, 4.95, 5.73], [2.2, 6.42, 4.04], [9.6, 7.56, 6.42], [7.76, 9.04, 0.75], [6.67, 0.71, 4.33], [0.42, 7.77, 1.83], [1.76, 4.01, 4.15], [9.85, 3.05, 10.84], [9.69, 3.54, 4.26], [3.15, 7.4, 8.42], [8.34, 0.47, 7.63], [7.89, 2.31, 5.67], [0.03, 5.76, 3.12], [8.78, 4.83, 2.06], [2.76, 8.77, 4.38], [9.0, 7.38, 2.37], [1.1, 1.97, 8.11], [0.32, 5.85, 5.63], [0.48, 1.79, 3.93], [9.12, 1.0, 3.96], [2.9, 1.61, 4.24], [2.62, 2.59, 6.4], [9.14, 2.4, 2.16], [1.73, 9.6, 8.51], [9.79, 8.07, 10.82], [2.18, 2.46, 2.22]], "Ti": [[1.84, 7.73, 6.48], [3.7, 9.19, 10.08], [0.02, 6.79, 8.38], [6.28, 8.26, 9.31], [8.81, 5.95, 4.42], [5.12, 6.31, 7.75], [0.74, 9.75, 0.02], [6.08, 4.86, 10.0], [0.13, 8.41, 4.42], [6.39, 6.51, 3.12], [4.67, 3.57, 7.81], [8.93, 4.6, 6.61], [8.73, 9.1, 8.77], [7.1, 7.73, 6.37], [5.93, 0.98, 7.02], [7.57, 6.46, 0.47], [10.21, 1.47, 6.29], [7.52, 0.43, 1.89], [2.77, 8.46, 1.79], [4.33, 9.41, 7.01], [4.59, 7.26, 5.15], [2.01, 4.87, 7.77], [1.82, 3.03, 10.41], [6.33, 5.11, 5.47], [4.84, 2.47, 10.23], [3.4, 0.82, 8.48], [10.72, 9.8, 7.03], [4.3, 4.56, 3.04], [6.94, 3.49, 3.35], [7.86, 2.97, 8.7], [4.72, 6.93, 0.79], [2.22, 5.38, 1.46], [3.13, 0.68, 0.58], [6.85, 9.04, 3.67], [4.46, 10.49, 4.27], [10.45, 4.12, 8.72], [7.18, 0.2, 9.93], [1.84, 10.75, 5.82], [8.21, 6.18, 8.67], [8.52, 10.1, 5.49], [9.72, 9.86, 2.5], [7.33, 2.87, 0.53], [1.51, 10.65, 2.94], [0.13, 1.12, 1.07], [10.45, 5.71, 0.31], [5.31, 9.72, 1.31], [4.94, 2.72, 5.16], [10.21, 0.77, 9.33], [4.96, 1.7, 2.43], [1.81, 7.22, 10.44]]}}, "density": {"method": "The volume that VASP's r²SCAN gave after the learned potential's quench.", "known_error": "Against 31 measured amorphous metals it was 3% high on average, and its root-mean-square error in a change was 9%.", "g_per_cm3": 5.66}, "resistivity": {"method": "Calculated by the Kubo–Greenwood formula, in r²SCAN without spin, by our plane-wave PAW DFT code, at 500 eV on a shifted 3×3×3 mesh. The formula's delta function is broadened to a half-width of 0.1 eV at 1/e of its height. The conductivity is averaged over the axes. The structure is VASP's relaxed one, with no thermal motion, so the temperature enters only by the Fermi function. Spin–orbit coupling, localisation beyond the cell, and a real sample's impurities, voids and surfaces are left out.", "known_error": "It narrowly missed our bar on 93 measured amorphous metals with under 40% of Mn, Fe and Co. It was about 10% low on average, and the root-mean-square error of the logarithm was 26% (32% among films), against 53% for one constant. By a split made afterwards, the 71 that are based on transition metals give 21% against 28%, with 83% of clearly different pairs in the right order, where our bar is 85%. All ten that measure over 300 µΩ cm came out at 0.4 to 0.7 of that. Only one of the 93 held nitrogen, and none was a boride or phosphide of an early transition metal.", "at_300_k_microohm_cm": 198.0, "at_other_broadenings_microohm_cm": {"0.05 eV": 194.0, "0.2 eV": 196.0, "0.4 eV": 192.0}, "notes_on_the_results": {"cautions": ["Among the checked alloys that were calculated at 100 to 200 µΩ cm, one constant did as well as this method (22%), so a small difference from another such alloy may not be real."]}}, "density_of_states": {"method": "Our sums over the same levels, in r²SCAN without spin, by our plane-wave PAW DFT code, each broadened by exp(−x²/s²) with s = 0.15 eV, and counting both spins.", "known_error": "It wasn't checked against measurements. A measured Sommerfeld coefficient is larger than the bare one, by the electrons' coupling to vibrations and spins.", "at_the_fermi_level_per_ev_and_atom": 0.74}, "run_times": ["r²SCAN ground state and Kubo–Greenwood sums in our DFT code (100 atoms): 203 s on 16 vCPUs (AMD EPYC)."]}